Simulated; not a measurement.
{"formula": "Ca4PdPt", "space_group": "C2/c", "property": "electric field gradients and quadrupole couplings", "method": {"name": "r²SCAN", "program": "our DFT code", "known_error": "These runs use's own PAW data, which differ from the ground state's."}, "notes": ["The gradients are for atoms at rest. Vzz is the tensor's principal value of largest size. A coupling is the size of eQVzz/h, for the isotope's tabulated quadrupole moment Q (Stone, IAEA, INDC(NDS)-0833, 2021). A site's number counts its element's sites in the structure's order.", "Spin–orbit coupling is left out, which can move the gradients at and beside Pt. In our tests it moved some heavy elements' by next to nothing, and Bi's in Bi₂Se₃ by over half.", "We haven't compared a gradient at Pt with measurement, so the known error doesn't cover it."], "caution": "Some of these results are doubtful; see the notes after them.", "values": {"sites": {"Ca1": {"Vzz_1e21_V_per_m2": -2.72, "asymmetry": 0.57, "isotope": "43Ca", "quadrupole_coupling_size_MHz": 2.69, "highest_NQR_line_MHz": 0.556}, "Ca2": {"Vzz_1e21_V_per_m2": -1.66, "asymmetry": 0.95, "isotope": "43Ca", "quadrupole_coupling_size_MHz": 1.64, "highest_NQR_line_MHz": 0.317}, "Pd": {"Vzz_1e21_V_per_m2": -8.24, "asymmetry": 0.55, "isotope": "105Pd", "quadrupole_coupling_size_MHz": 131, "highest_NQR_line_MHz": 37.5}, "Pt": {"Vzz_1e21_V_per_m2": 9.77, "asymmetry": 0.62, "Vzz_axis": "along b"}}}, "structure": {"cell": {"a": 8.424, "b": 12.334, "c": 6.743, "beta": 106.42}, "sites": [["Ca", "8f", 0.0957, 0.1816, 0.0324], ["Ca", "8f", 0.1855, 0.4353, 0.4542], ["Pd", "4e", 0, 1.001, 0.25], ["Pt", "4e", 0, 0.6309, 0.25]], "relaxed_in": "r²SCAN", "starting_structure": "a calculated one from the Alexandria database"}, "ground_state": {"method": "r²SCAN", "program": "our DFT code", "energy_above_hull_meV_per_atom": 72, "magnetic_order": "none"}, "notes_on_the_results": {"notes": ["By Löwdin's projections in our DFT code, Pt's d orbitals hold 9.24 electrons, and dxy + dx²−y² − (dxz + dyz)/2 − dz² is +0.01, with z along the axis of Vzz. These counts move charge from anions to cations, so they compare only between sites with like neighbours, and to about 0.03 electron. A positive imbalance makes Vzz more positive, but uneven p orbitals, which aren't counted, often outweigh it.", "The gradient at Pd and Pt is what is left of large parts that cancel. In our repeats of gradients over 0.3 × 10²¹ V/m² that passed our other checks, our DFT code's and VASP's sizes differed by over a quarter at 3 of 36 sites of Pd.", "At Ca1, Ca2 and Pd, a coarser mesh of k-points may change the gradient by up to a quarter, or by 0.04 × 10²¹ V/m² where it is small.", "Where the asymmetry is near 1, Vzz's sign and axis say little."]}, "run_times": {"this_property": ["Our DFT code, r²SCAN single point with electric field gradients (12 atoms, 576 k-points): 2.5 min on 4 vCPUs (Intel Xeon).", "Our DFT code, r²SCAN single point with electric field gradients on a coarser k-mesh as a check (12 atoms, 270 k-points): 2.4 min on 4 vCPUs (Intel Xeon).", "Our DFT code, r²SCAN single point (12 atoms, 270 k-points): 28 s on 16 vCPUs (Intel Xeon).", "Together these used 27 vCPU-minutes."]}}